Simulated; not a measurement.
{"formula": "Sn2ClF3", "space_group": "P2_1/m", "property": "effective masses", "method": {"name": "r²SCAN+rVV10 without spin–orbit coupling or phonons, as the bare bands' conductivity masses, averaged over each edge's carriers at 300 K", "program": "The DFT code and BoltzTraP2 26.3.1", "known_error": "In our tests against HSE06 with spin–orbit coupling, r²SCAN's mean masses were 8% off for the electrons of 12 semiconductors and 13% off for the holes of nine, which were mostly too light."}, "notes": ["A carrier's mass is the harmonic mean over directions.", "The distance to the next band is the least at one k-point, among the states within 0.1 eV of the edge.", "Coordinates of k are in the reciprocal axes of the conventional cell.", "The remaining notes are on the crystal's structure and ground state.", "The gap of a halide in r²SCAN+rVV10 is typically 25 to 35% too narrow, by our tests."], "values": {"electron_mass_mₑ": 0.64, "electron_masses_by_direction_mₑ": {"along b": 0.35, "at 9° from a": 0.69, "at 9° from the normal to the ab plane": 2.5}, "electron_density_of_states_mass_mₑ": 1.0, "effective_density_of_conduction_states_at_300_K_per_cm3": 2.5e+19, "conduction_bottom_at": "Γ", "distance_to_the_next_conduction_band_eV": 0.24, "hole_mass_mₑ": 1.1, "hole_masses_by_direction_mₑ": {"at 3° from [10−1]": 0.71, "along b": 1.0, "at 23° from [101]": 3.2}, "hole_density_of_states_mass_mₑ": 2.4, "effective_density_of_valence_states_at_300_K_per_cm3": 9.2e+19, "valence_top_at": "zone-boundary point k = (0, 0, 0.5)", "distance_to_the_next_valence_band_eV": 0.12}, "structure": {"cell": {"a": 4.309, "b": 8.29, "c": 6.89, "beta": 101.22}, "sites": [["Sn", "4f", 0.2151, 0.0221, 0.269], ["Cl", "2e", 0.4573, 0.25, 0.0199], ["F", "2e", 0.2069, 0.25, 0.4057], ["F", "4f", 0.288, 0.5389, 0.5923]], "relaxed_in": "r²SCAN+rVV10", "starting_structure": "a calculated one from the Alexandria database"}, "ground_state": {"method": "r²SCAN+rVV10", "program": "dft", "energy_above_hull_meV_per_atom": 33, "magnetic_order": "none"}, "notes_on_the_results": {"notes": ["The remaining notes are on the crystal's structure and ground state.", "The crystal lies 33 meV per atom above another structure of this formula, one from the Materials Project in space group P2_13."]}, "run_times": {"this_property": ["r²SCAN+rVV10 single point with band energies, 5 runs (12 atoms, 54 k-points): from 8 s (bands at 266 k-points) to 26 s (bands at 320 k-points) on 16 vCPUs, summing to 73 s.", "r²SCAN+rVV10 single point with band energies, 2 runs (12 atoms, 54 k-points): 7 s (bands at 1 k-point) and 10 s (bands at 27 k-points) on 4 vCPUs (Intel Xeon).", "BoltzTraP2, band interpolation and Boltzmann transport (12 atoms, 5 bands, 619 irreducible k-points): 27 s on 4 vCPUs (AMD EPYC).", "Together these used 22 vCPU-minutes."]}}